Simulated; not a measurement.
{"formula": "La8Co4Au", "space_group": "C2/m", "property": "plasma frequency and Fermi velocity", "method": {"name": "r²SCAN", "program": "The DFT code and BoltzTraP2 26.3.1", "known_error": "In our tests on 28 metals, its plasma frequencies missed the measured ones by 13% in the median and were mostly too high, most of all in the magnets Fe and FeSn, at 1.7 and 2.6 times the measured."}, "notes": ["BoltzTraP2 interpolated the bands from 1152 irreducible k-points. The sums over the Fermi surface are at 300 K, without spin–orbit coupling. The plasma frequency is Drude's, unscreened. All electrons are taken to have one mean free path λ, which isn't calculated. Correlations that make electrons heavier are left out.", "The remaining notes are on the crystal's structure and ground state.", "r²SCAN puts the magnetic metals Cr, Fe and Co too low in energy beside many of their compounds, so one that has been made can seem unstable, most of all where that element is among its competing phases."], "caution": "The crystal's structure or ground state is in some doubt; see the notes after the results.", "values": {"plasma_frequency_eV": 2.14, "rms_fermi_velocity_1e5_m_per_s": 2.63, "resistivity_times_mean_free_path_1e-16_ohm_m2": 30.0, "lowest_plasma_frequency_eV": 1.85, "highest_plasma_frequency_eV": 2.61, "resistivity_times_mean_free_path_along_best_axis_1e-16_ohm_m2": 20.6, "resistivity_times_mean_free_path_along_worst_axis_1e-16_ohm_m2": 39.0}, "structure": {"cell": {"a": 13.302, "b": 8.258, "c": 8.787, "beta": 128}, "sites": [["La", "4i", 0.1714, 0, 0.1778], ["La", "4i", 0.2771, 0, 0.8393], ["La", "8j", 0.054, 0.2932, 0.3262], ["Co", "4g", 0, 0.3327, 0], ["Co", "4i", 0.1896, 0, 0.46], ["Au", "2c", 0, 0, 0.5]], "relaxed_in": "r²SCAN", "starting_structure": "a calculated one from the Alexandria database"}, "ground_state": {"method": "r²SCAN", "program": "dft", "energy_above_hull_meV_per_atom": 108, "magnetic_order": "none"}, "notes_on_the_results": {"notes": ["The plasma frequency is 2.61 eV at 13° from the normal to the bc plane, 1.87 at 13° from c and 1.85 along b, with a root mean square of 2.14. On their own k-mesh, these sums have 0.74 states per eV and atom at the Fermi level.", "The resistivity times λ is 20.6 × 10⁻¹⁶ Ω m² at 12° from the normal to the bc plane, 38.6 along b and 39.0 at 12° from c, with a harmonic mean of 30.0.", "The remaining notes are on the crystal's structure and ground state.", "The crystal's relaxation moved far from the starting structure."]}, "run_times": {"this_property": ["r²SCAN single point with band energies, 7 runs (13 atoms, 5×5×5 k-mesh): from 22 s (bands at 57 k-points) to 81 s (bands at 1,152 k-points) on 16 vCPUs (AMD EPYC), summing to 5.3 min.", "BoltzTraP2, band interpolation and Boltzmann transport, 4 runs (13 atoms): from 3 s (8 bands, 57 irreducible k-points) to 6 s (8 bands, 1,152 irreducible k-points) on 4 vCPUs (AMD EPYC), summing to 16 s.", "Together these used 86 vCPU-minutes."]}}